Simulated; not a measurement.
{"formula": "RuAs2", "space_group": "Pnnm", "property": "Seebeck coefficient against doping and temperature", "of": {"carriers": "holes"}, "method": {"name": "Boltzmann equation at a constant relaxation time, on r²SCAN's bands with spin–orbit coupling", "program": "The DFT code and BoltzTraP2 26.3.1", "known_error": "In our tests on 18 doped crystals with gaps under 1 eV in r²SCAN, it missed 76 measured coefficients by 24 μV/K in the median, and nine in ten by under 100."}, "notes": ["BoltzTraP2 interpolated the bands from 594 k-points that symmetry leaves distinct, and misses further points near the edges by about 1 meV.", "Each mass is that of one parabolic band with as many holes and the same conductivity or Seebeck coefficient. Those are of the holes alone, and count the undoped crystal's own among them.", "The values without an axis are for grains of all orientations side by side.", "While one sign of carrier conducts, the coefficient depends on how the relaxation time changes with energy, and not on its length. The second set of values has scattering in proportion to the density of states, which in doped crystals missed measurements by more, nearly always falling short, and sometimes had the wrong sign.", "Doping only moves the Fermi level in the static crystal's bands, which is crude at 10²¹ per cm³. Phonon drag and polarons are left out, and whether the crystal can be so doped or so heated isn't calculated."], "caution": "Some of these results are doubtful; see the notes after them.", "values": {"net_doping_per_cm3": [1e+18, 1e+19, 1e+20, 1e+21], "seebeck_coefficient_microvolt_per_K": {"300 K": [552, 359, 199, 101], "600 K": [464, 518, 332, 170], "900 K": [46, 246, 390, 217]}, "seebeck_coefficient_with_scattering_by_density_of_states_microvolt_per_K": {"300 K": [432, 237, 67, 31], "600 K": [276, 371, 189, 62], "900 K": [-153, 9, 252, 108]}, "seebeck_coefficient_by_axis_microvolt_per_K": {"a": {"300 K": [559, 366, 205, 96], "600 K": [422, 510, 324, 156], "900 K": [6, 204, 371, 196]}, "b": {"300 K": [550, 358, 201, 111], "600 K": [593, 537, 349, 191], "900 K": [244, 397, 420, 242]}, "c": {"300 K": [545, 352, 191, 95], "600 K": [394, 506, 322, 163], "900 K": [-66, 146, 376, 208]}}, "conductivity_over_relaxation_time_1e18_per_ohm_m_s": {"300 K": [0.062, 0.61, 5.2, 37], "600 K": [0.061, 0.4, 3.8, 32], "900 K": [0.59, 0.65, 3.0, 27]}, "conductivity_over_relaxation_time_by_axis_1e18_per_ohm_m_s": {"a": {"300 K": [0.069, 0.67, 5.9, 43], "600 K": [0.071, 0.45, 4.3, 36], "900 K": [0.67, 0.72, 3.2, 28]}, "b": {"300 K": [0.058, 0.57, 4.8, 35], "600 K": [0.055, 0.39, 3.8, 34], "900 K": [0.48, 0.61, 3.3, 31]}, "c": {"300 K": [0.06, 0.58, 4.9, 32], "600 K": [0.057, 0.36, 3.4, 27], "900 K": [0.61, 0.62, 2.6, 22]}}, "undoped_seebeck_coefficient_microvolt_per_K": {"300 K": 313, "600 K": 92, "900 K": 21}, "undoped_seebeck_coefficient_with_scattering_by_density_of_states_microvolt_per_K": {"300 K": 422, "600 K": -81, "900 K": -169}, "undoped_seebeck_coefficient_by_axis_microvolt_per_K": {"a": {"300 K": 144, "600 K": 28, "900 K": -18}, "b": {"300 K": 734, "600 K": 353, "900 K": 220}, "c": {"300 K": 220, "600 K": -18, "900 K": -90}}, "undoped_conductivity_over_relaxation_time_1e18_per_ohm_m_s": {"300 K": 5e-05, "600 K": 0.045, "900 K": 0.59}, "undoped_conductivity_over_relaxation_time_by_axis_1e18_per_ohm_m_s": {"a": {"300 K": 6.2e-05, "600 K": 0.056, "900 K": 0.68}, "b": {"300 K": 3.6e-05, "600 K": 0.033, "900 K": 0.47}, "c": {"300 K": 5.1e-05, "600 K": 0.046, "900 K": 0.62}}, "undoped_carriers_of_each_sign_per_cm3": {"300 K": 510000000000000.0, "600 K": 6e+17, "900 K": 9.2e+18}, "fermi_level_below_the_valence_band_top_eV": {"300 K": [-0.09, -0.03, 0.04, 0.14], "600 K": [-0.27, -0.16, -0.04, 0.11], "900 K": [-0.32, -0.29, -0.14, 0.06]}, "conductivity_mass_in_electron_masses": {"300 K": [0.45, 0.46, 0.54, 0.77], "600 K": [0.71, 0.71, 0.74, 0.87], "900 K": [0.93, 0.93, 0.94, 1.0]}, "seebeck_mass_in_electron_masses": {"300 K": [1.6, 1.6, 2.1, 3.6], "600 K": [2.9, 2.9, 3.0, 3.7], "900 K": [3.5, 3.5, 3.5, 3.7]}, "highest_power_factor_over_relaxation_time_1e10_W_per_m_K2_s": {"300 K": 37, "600 K": 94, "900 K": 130}, "doping_at_that_power_factor_per_cm3": {"300 K": 1e+21, "600 K": 1e+21, "900 K": 1e+21}, "seebeck_coefficient_at_that_power_factor_microvolt_per_K": {"300 K": 101, "600 K": 170, "900 K": 217}, "gap_of_these_bands_eV": 0.58}, "structure": {"cell": {"a": 5.435, "b": 6.202, "c": 3.001}, "sites": [["Ru", "2a", 0, 0, 0], ["As", "4g", 0.1708, 0.3668, 0]], "relaxed_in": "r²SCAN", "starting_structure": "a measured one from the Crystallography Open Database"}, "ground_state": {"method": "r²SCAN", "program": "dft", "energy_above_hull_meV_per_atom": 0, "magnetic_order": "none"}, "notes_on_the_results": {"notes": ["The undoped crystal's own electrons and holes change the coefficient by 10 μV/K or more up to 10¹⁸ per cm³ at 600 K and up to 10²⁰ at 900 K, and the second set's often at heavier doping and lower temperature too. Those values hang on the gap, and on giving electrons and holes the same relaxation time. r²SCAN usually makes a gap too narrow. HSE06 gives these bands a gap of 0.97 eV.", "The bands have a gap of 0.58 eV, against a gap of 0.57 eV without spin–orbit coupling.", "Within 0.3 eV of their top, the valence bands have maxima at a point near k = (0.5, 0.5, 0.16) (2 valleys, shared by 2 bands), at a point near k = (0, 0.5, 0.17) (2 valleys, 0.05 eV lower), at the zone-boundary point k = (0, 0.5, 0.5) (one valley, 0.08 eV lower), at a point near k = (0, 0.5, 0.18) (2 valleys, 0.10 eV lower) and further off at other points. Here k is in the reciprocal axes of the conventional cell. Valleys with a barrier of under 15 meV between them count as one.", "The undoped values hang on the gap, and the coefficient above all on the assumption that electrons and holes have the same relaxation time. At 600 and 900 K the two sets disagree even in its sign, so the bands alone don't settle it. At 300 K they hold only for a perfect crystal, since a real one's defects can outnumber so few carriers. At 300 K the coefficient can be tens of μV/K off, since the sums count no state over 18 kT from the Fermi level.", "The highest power factor is sought among the dopings of 10¹⁷ to 10²¹ per cm³ that give the coefficient the carriers' own sign, and leave the Fermi level within 0.5 eV of the gap. At 300, 600 and 900 K it is still rising at one of those limits.", "The remaining notes are on the crystal's structure and ground state.", "At its size, the gap in r²SCAN is typically 20 to 40% too narrow, by our tests, and can be under half the real one."]}, "run_times": {"this_property": ["r²SCAN+SOC single point with band energies, 4 runs (6 atoms, 168 k-points): from 9 s (bands at 55 k-points) to 25 s (bands at 295 k-points) on 16 vCPUs (AMD EPYC), summing to 65 s.", "BoltzTraP2, band interpolation and Boltzmann transport (6 atoms, 8 bands, 594 irreducible k-points): 31 s on 4 vCPUs (Intel Xeon).", "BoltzTraP2, band interpolation and search for valleys (6 atoms, 8 bands, 594 irreducible k-points): 27 s on 4 vCPUs (Intel Xeon).", "Together these used 21 vCPU-minutes."]}}